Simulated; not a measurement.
{"material": "6 layers of BN, stacked as Ab Bc Ca Bc Ca Ab", "series": ["6 layers of BN: the stacking changes"], "method": "Plane-wave PAW DFT in VASP, with static nuclei and a dipole correction, for a free-standing stack. It's relaxed in r²SCAN+rVV10 at 550 eV and 15×15 k-points, and again in each of rev-vdW-DF2, optB86b-vdW and LDA, on that method's own lattice. The lattice is the lone layer's. HSE06-D3(BJ) gives single points on the r²SCAN+rVV10 structures, at 450 eV and 9×9 k-points. Levels are generalised Kohn–Sham ones, on the mesh and the lines of symmetry, or for HSE06 on its mesh and at the main method's edges and valleys. Spin–orbit coupling is left out unless it's named, and starts with spin were tried in r²SCAN+rVV10. Each layer's type of structure is assumed, and it may never have been made in that form. The stacking is chosen, and keeps its threefold symmetry. It needn't be the lowest. The FFT grids are set by hand, so that compared runs share them, and VASP warns wherever one is under its accurate size.", "definitions": "A stacking's letters are its planes' sites from the bottom, with capitals for the anions and a space between layers. Two layers are parallel if the sites run the same way from the first plane of each to its second. The binding energy is against the layers alone on the same lattice, per area of one interface, and a spacing is between the facing planes of atoms. The potential's step is the electrostatic potential in the vacuum above less that below, and so is positive where the dipole points up. An electron's vacuum level is that much higher below than above. The polarisation is the dipole per area, which is ε₀ times the step. The moved electrons are those that cross the middle of a gap as the layers are put together.", "known_errors": ["Against measurements, r²SCAN+rVV10's mean absolute error, as a share of their mean, is 16% for the steps of BN's and four dichalcogenides' parallel stacks of 2 to 6 layers (chiefly Wang et al., arXiv:2108.07659, and Cao et al., arXiv:2407.20303; 14 values, mostly too low; 18% in changes between like cases, with 13 of 16 the right way; mark met); 0.3% for hexagonal layers' lattice constants, against their bulk crystals' (11 values, mostly too high; 2.2% in changes between like cases, with 53 of 53 the right way; mark met); 1.6% for the distances between layers' middles, against their bulk crystals' (13 values, mostly too high; 3.4% in changes between like cases, with 67 of 67 the right way; mark met). The marks are our own, and were set beforehand.", "r²SCAN+rVV10's steps are 10% off measured ones in bilayers and 20% in thicker stacks, for BN and dichalcogenides. It puts MoS₂'s above those of WS₂, MoSe₂ and WSe₂, where the one study of all four puts it lowest.", "The LDA has no long-range dispersion. Its binding energies in an early sample of bilayers differ from r²SCAN+rVV10's by 34% (144 cases, mostly below, and 50% at worst).", "Band edges and gaps weren't checked against measurements. These methods' gaps, HSE06's included, are usually under a free layer's quasiparticle gap."], "layers": [{"layer": "BN", "structure": "a flat honeycomb", "r²SCAN+rVV10": {"own_lattice_constant_A": 2.498, "strain_percent": 0.0, "size_of_its_own_step_V": 0.0}}], "each_layer_against_the_one_below": ["parallel", "parallel", "parallel", "parallel", "parallel"], "lattice_constant_A": {"r²SCAN+rVV10": 2.498, "rev-vdW-DF2": 2.509, "optB86b-vdW": 2.51, "LDA": 2.489}, "binding_energy_meV_per_A2": {"r²SCAN+rVV10": 21.71, "LDA": 10.28}, "spacings_from_the_bottom_A": {"r²SCAN+rVV10": [3.277, 3.263, 3.258, 3.261, 3.277], "rev-vdW-DF2": [3.272, 3.261, 3.257, 3.258, 3.272], "optB86b-vdW": [3.258, 3.249, 3.245, 3.247, 3.258], "LDA": [3.228, 3.233, 3.229, 3.23, 3.228]}, "potential's_step_mV": {"r²SCAN+rVV10": 363.5, "rev-vdW-DF2": 416.1, "optB86b-vdW": 430.6, "LDA": 446.1, "HSE06-D3(BJ)": 345.0}, "methods_agree_on_its_sign": "yes", "polarisation_pC_per_m": {"r²SCAN+rVV10": 3.218, "rev-vdW-DF2": 3.684, "optB86b-vdW": 3.813, "LDA": 3.95, "HSE06-D3(BJ)": 3.055}, "rise_of_the_mean_potential_at_the_atoms_from_each_layer_to_the_next_mV": {"r²SCAN+rVV10": [143.3, 122.5, -117.4, 118.5, 94.0], "rev-vdW-DF2": [163.0, 137.3, -130.8, 134.7, 107.9], "rev-vdW-DF2 with spin–orbit coupling": [163.1, 137.3, -130.8, 134.7, 107.9], "optB86b-vdW": [163.2, 141.1, -134.7, 139.3, 117.8], "LDA": [163.3, 141.6, -136.7, 142.5, 131.3], "HSE06": [134.7, 115.6, -111.5, 113.2, 90.3]}, "electrons_moved_up_across_each_gap_1e12_per_cm2": {"r²SCAN+rVV10": [-3.27, -3.24, 3.31, -3.25, -2.95]}, "gap_eV": {"r²SCAN+rVV10": 4.69, "rev-vdW-DF2": 4.04, "rev-vdW-DF2 with spin–orbit coupling": 4.04, "optB86b-vdW": 4.046, "LDA": 3.908, "HSE06": 5.436}, "valence_and_conduction_edges_against_the_vacuum_above_eV": {"r²SCAN+rVV10": [-5.73, -1.04], "rev-vdW-DF2": [-5.622, -1.582], "rev-vdW-DF2 with spin–orbit coupling": [-5.622, -1.582], "optB86b-vdW": [-5.577, -1.532], "LDA": [-5.69, -1.782], "HSE06": [-6.28, -0.844]}, "their_places": {"r²SCAN+rVV10": ["K, with 100%, 0%, 0%, 0%, 0% and 0% on the layers from the bottom", "M, with 1%, 2%, 14%, 22%, 34% and 28% on the layers from the bottom"], "rev-vdW-DF2 with spin–orbit coupling": ["K, with 100%, 0%, 0%, 0%, 0% and 0% on the layers from the bottom", "M, with 0%, 1%, 10%, 20%, 35% and 34% on the layers from the bottom"], "HSE06": ["K, with 100%, 0%, 0%, 0%, 0% and 0% on the layers from the bottom", "M, with 1%, 2%, 13%, 22%, 34% and 28% on the layers from the bottom"]}, "r²SCAN+rVV10_structure": {"cell_A": [[2.1632, -1.2489, 0.0], [2.1632, 1.2489, 0.0], [0.0, 0.0, 30.0]], "fractional_positions": {"N": "0.0000 0.0000 0.2277; 0.3333 0.3333 0.3370; 0.6667 0.6667 0.4457; 0.3333 0.3333 0.5543; 0.6667 0.6667 0.6630; 0.0000 0.0000 0.7723", "B": "0.3333 0.3333 0.2278; 0.6667 0.6667 0.3370; 0.0000 0.0000 0.4457; 0.6667 0.6667 0.5543; 0.0000 0.0000 0.6630; 0.3333 0.3333 0.7722"}}, "run_times": ["r²SCAN+rVV10 relaxation in VASP, 3 runs (2 atoms): 38 to 73 s each on 8 vCPUs (AMD EPYC).", "r²SCAN+rVV10 relaxation in VASP (12 atoms): 698 s on 16 vCPUs (Intel Xeon).", "r²SCAN+rVV10 single point and bands in VASP (12 atoms): 205 s on 32 vCPUs (Intel Xeon).", "rev-vdW-DF2 relaxation in VASP, 2 runs (2 atoms): 42 to 56 s each on 8 vCPUs (AMD EPYC).", "rev-vdW-DF2 relaxation in VASP (12 atoms): 563 s on 16 vCPUs (Intel Xeon).", "rev-vdW-DF2 single point and bands in VASP (12 atoms): 121 s on 16 vCPUs (Intel Xeon).", "rev-vdW-DF2 single point and bands with spin–orbit coupling in VASP (12 atoms): 609 s on 32 vCPUs (AMD EPYC).", "optB86b-vdW relaxation in VASP, 2 runs (2 atoms): 42 to 58 s each on 8 vCPUs (AMD EPYC).", "optB86b-vdW relaxation in VASP (12 atoms): 402 s on 16 vCPUs (AMD EPYC).", "optB86b-vdW single point and bands in VASP (12 atoms): 197 s on 16 vCPUs (AMD EPYC).", "LDA relaxation in VASP, 2 runs (2 atoms): 17 to 36 s each on 8 vCPUs (AMD EPYC).", "LDA relaxation in VASP (12 atoms): 369 s on 16 vCPUs (AMD EPYC).", "LDA single point and bands in VASP (12 atoms): 82 s on 16 vCPUs (AMD EPYC).", "r²SCAN+rVV10 single points with spin in VASP (12 atoms): 407 s on 16 vCPUs (AMD EPYC).", "r²SCAN+rVV10 single points of the layers, together and alone, in VASP (12 atoms): 560 s on 16 vCPUs (AMD EPYC).", "HSE06-D3(BJ) single point in VASP (12 atoms): 412 s on 32 vCPUs (AMD EPYC)."]}